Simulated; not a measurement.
{"formula": "LiHg2Cl5", "space_group": "P1", "property": "effective masses", "method": {"name": "r²SCAN+rVV10 without spin–orbit coupling or phonons, as the bare bands' conductivity masses, averaged over each edge's carriers at 300 K", "program": "The DFT code and BoltzTraP2 26.3.1", "known_error": "In our tests against HSE06 with spin–orbit coupling, r²SCAN's mean masses were 8% off for the electrons of 12 semiconductors and 13% off for the holes of nine, which were mostly too light."}, "notes": ["A carrier's mass is the harmonic mean over directions.", "The distance to the next band is the least at one k-point, among the states within 0.1 eV of the edge.", "Coordinates of k are in the reciprocal axes of the conventional cell.", "The remaining notes are on the crystal's structure and ground state.", "The gap of a halide in r²SCAN+rVV10 is typically 25 to 35% too narrow, by our tests."], "caution": "The crystal's structure or ground state is in some doubt; see the notes after the results.", "structure": {"cell": {"a": 4.98, "b": 6.559, "c": 6.567, "alpha": 85.17, "beta": 74.46, "gamma": 72.1}, "sites": [["Li", "1a", 0, 0, 0], ["Hg", "1a", 0.4782, 0.4762, -0.0018], ["Hg", "1a", 0.5053, 0.0024, 0.5159], ["Cl", "1a", -0.0469, 0.3642, 0.7834], ["Cl", "1a", 0.0221, 0.6522, 0.2114], ["Cl", "1a", 0.2297, 0.7731, 0.6489], ["Cl", "1a", 0.7688, 0.2307, 0.3521], ["Cl", "1a", 0.4947, 0.0231, 0.9883]], "relaxed_in": "r²SCAN+rVV10", "starting_structure": "a calculated one from the Alexandria database"}, "values": {"electron_mass_mₑ": 0.76, "electron_masses_by_direction_mₑ": {"at 25° from [11−1]": 0.62, "at 8° from [1−10]": 0.72, "at 20° from c": 1.0}, "electron_density_of_states_mass_mₑ": 0.76, "effective_density_of_conduction_states_at_300_K_per_cm3": 1.7e+19, "conduction_bottom_at": "Γ", "distance_to_the_next_conduction_band_eV": 1.49, "hole_mass_mₑ": 2.6, "hole_masses_by_direction_mₑ": {"at 13° from [1−10]": 1.5, "at 2° from [111]": 2.8, "at 9° from [10−1]": 7.7}, "hole_density_of_states_mass_mₑ": 3.8, "effective_density_of_valence_states_at_300_K_per_cm3": 1.9e+20, "valence_top_at": "zone-boundary point k = (0.5, 0.5, 0.5)", "distance_to_the_next_valence_band_eV": 0.06}, "ground_state": {"method": "r²SCAN+rVV10", "program": "dft", "energy_above_hull_meV_per_atom": 54, "magnetic_order": "none"}, "notes_on_the_results": {"notes": ["The remaining notes are on the crystal's structure and ground state.", "The crystal's relaxation moved far from the starting structure."]}, "run_times": {"this_property": ["r²SCAN+rVV10 single point with band energies, 5 runs (8 atoms, 60 k-points): from 13 s (bands at 320 k-points) to 25 s (bands at 261 k-points) on 16 vCPUs (Intel Xeon), summing to 86 s.", "BoltzTraP2, band interpolation and Boltzmann transport (8 atoms, 4 bands, 684 irreducible k-points): 15 s on 4 vCPUs (AMD EPYC).", "Together these used 24 vCPU-minutes."]}}